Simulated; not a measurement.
{"formula": "CrAu6Zn2", "space_group": "P-1", "property": "Bader charges", "method": {"name": "r²SCAN, with Bader's analysis of the density", "program": "our DFT code", "known_error": "In our tests on over 100 crystals, our DFT code's and VASP's mean charges of an element differed by 0.01 e in the median, and by about 0.3 e at most, in perchlorates, where our DFT code's match a calculation with all the electrons."}, "notes": ["Sites are numbered by element in the order of the structure's list, and are given only where an element's atoms differ by 0.05 e or more.", "A Bader charge is not an oxidation state: in a salt it's usually smaller, and in an alloy it also counts how the atoms share the space.", "Our own script averages the atoms' charges, and gives any maximum of the density on a bond between two like atoms of a non-metal or metalloid to those atoms.", "Electrons between the atoms, as in an electride, count as an atom's unless the density has a maximum there.", "The values leave out spin–orbit coupling.", "The remaining notes are on the crystal's structure and ground state.", "r²SCAN puts the magnetic metals Cr, Fe and Co too low in energy beside many of their compounds, so one that has been made can seem unstable, most of all where that element is among its competing phases.", "r²SCAN can give a metal moments that are too large, or that the real one lacks, and can choose the wrong order."], "values": {"mean_charges_e": {"Cr": 0.97, "Au": -0.37, "Zn": 0.64}, "charges_of_unlike_sites_e": {"Au1": -0.35, "Au2": -0.36, "Au3": -0.42, "Au4": -0.34, "Au5": -0.42, "Au6": -0.36}, "mean_basin_volumes_Å3": {"Cr": 11.4, "Au": 19.0, "Zn": 11.7}}, "structure": {"cell": {"a": 4.868, "b": 7.72, "c": 8.495, "alpha": 70.98, "beta": 85.31, "gamma": 80.79}, "sites": [["Cr", "2i", 0.2047, 0.3673, 0.1124], ["Au", "2i", 0.0225, 0.1916, 0.4486], ["Au", "2i", 0.1198, 0.5905, 0.3384], ["Au", "2i", 0.241, 0.7467, 0.9935], ["Au", "2i", 0.3032, 0.1424, 0.8921], ["Au", "2i", 0.3411, 0.5292, 0.7708], ["Au", "2i", 0.4386, 0.9303, 0.6721], ["Zn", "2i", 0.1247, 0.9758, 0.2171], ["Zn", "2i", 0.4568, 0.3031, 0.5495]], "relaxed_in": "r²SCAN", "starting_structure": "a calculated one from the Alexandria database"}, "ground_state": {"method": "r²SCAN", "program": "our DFT code", "energy_above_hull_meV_per_atom": 28, "magnetic_order": "antiferromagnetic"}, "notes_on_the_results": {"notes": ["The remaining notes are on the crystal's structure and ground state.", "The crystal's relaxation began in space group C2/c with 18 atoms in the primitive cell, and didn't keep that symmetry."]}, "run_times": {"this_property": ["Our DFT code, r²SCAN single point with Bader charges (36 atoms, 175 k-points, spin-polarised): 9.7 min on 16 vCPUs (Intel Xeon)."]}}